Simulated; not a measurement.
{"formula": "Sr2PdHfO6", "space_group": "Fm-3m", "property": "effective masses", "method": {"name": "r²SCAN without spin–orbit coupling or phonons, as the bare bands' conductivity masses, averaged over each edge's carriers at 300 K", "program": "The DFT code and BoltzTraP2 26.3.1", "known_error": "We have no test on the edges of a gap that may lie between d levels, whose masses depend strongly on the functional."}, "notes": ["The distance to the next band is the least at one k-point, among the states within 0.1 eV of the edge.", "The remaining notes are on the crystal's structure and ground state.", "In our tests on compounds of Rh, Ir, Pd, Pt or Au with oxygen or a halogen, the gap in r²SCAN was typically 30 to 50% narrower than HSE06's, which may itself be too wide."], "caution": "Some of these results are doubtful; see the notes after them.", "structure": {"cell": {"a": 8.019}, "sites": [["Sr", "8c", 0.25, 0.25, 0.25], ["Pd", "4a", 0, 0, 0], ["Hf", "4b", 0.5, 0.5, 0.5], ["O", "24e", 0.246, 0, 0]], "relaxed_in": "r²SCAN", "starting_structure": "a calculated one from the Alexandria database"}, "values": {"electron_mass_mₑ": 0.47, "electron_density_of_states_mass_mₑ": 4.3, "effective_density_of_conduction_states_at_300_K_per_cm3": 2.3e+20, "conduction_bottom_at": "X", "distance_to_the_next_conduction_band_eV": 0.0, "hole_mass_mₑ": 2.6, "hole_density_of_states_mass_mₑ": 12, "effective_density_of_valence_states_at_300_K_per_cm3": 1e+21, "valence_top_at": "X", "distance_to_the_next_valence_band_eV": 0.0}, "ground_state": {"method": "r²SCAN", "program": "dft", "energy_above_hull_meV_per_atom": 14, "magnetic_order": "none"}, "notes_on_the_results": {"notes": ["Two bands meet at the valence top, to within 5 meV.", "The gap of these bands, 1.81 eV, is well under HSE06's with spin–orbit coupling, 3.19, so their edges may be other states than the real ones, or have other shapes.", "The remaining notes are on the crystal's structure and ground state.", "The crystal lies 14 meV per atom above another structure of this formula, one built by analogy with a form of Sr₂HfSnO₆, in space group P2_1/c."]}, "run_times": {"this_property": ["r²SCAN single point with band energies, 3 runs (10 atoms, 4×4×4 k-mesh): from 5 s (bands at 1 k-point) to 13 s (bands at 129 k-points) on 4 vCPUs (AMD EPYC), summing to 24 s.", "r²SCAN single point with band energies, 4 runs (10 atoms, 4×4×4 k-mesh): from 5 s (bands at 244 k-points) to 13 s (bands at 320 k-points) on 16 vCPUs (AMD EPYC), summing to 38 s.", "BoltzTraP2, band interpolation and Boltzmann transport (10 atoms, 5 bands, 605 irreducible k-points): 18 s on 4 vCPUs (Intel Xeon).", "Together these used 13 vCPU-minutes."]}}